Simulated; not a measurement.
{"formula": "Ti2Pt2SnSi", "space_group": "Pm", "property": "point defect", "of": {"defect": "In on Si's site", "site": ["Si", "1b", 0.619, 0.5, 0.3671]}, "method": {"name": "r²SCAN supercell at one k-point, searched from several starting structures in PBEsol, corrected for its size, and set against HSE06's band edges", "program": "VASP 6.6.1, with our DFT code for the band edges and the permittivity, and pydefect 0.10.1 for the correction", "known_error": "Twenty-four acceptors' levels were 0.26 eV from measured ones on average, and mostly too deep; formation energies were 0.5 eV off for Schottky and Frenkel pairs, nearly all in halides, and a like calculation of neutral oxygen vacancies was 0.8 eV off."}, "notes": ["This method can miss carriers that trap themselves on low-spin Co in its oxides, so it may miss one on Pt here, and a shallow level may in truth be deep.", "Only the nearest neighbours are listed, so longer bonds may be left out.", "The remaining notes are on the crystal's structure and ground state.", "In an intermetallic compound, boride, carbide or silicide of a transition metal, the gap in r²SCAN can be too wide as well as too narrow.", "With spin–orbit coupling a gap in r²SCAN is usually too narrow, so it needn't be nearer the real one than the gap without."], "caution": "Some of these results are doubtful; see the notes after them.", "values": {"host_band_gap_eV": 1.43, "stable_charges": [0, -1], "transition_levels": [{"charges": "0/-1", "above_valence_band_eV": 0.03, "below_conduction_band_eV": 1.41, "kind": "shallow acceptor"}], "formation_energy_with_fermi_level_at_valence_band_top_eV": {"0": 0.43, "-1": 0.46}, "formation_energy_with_fermi_level_in_mid_gap_eV": -0.26, "growth_for_these_energies": {"favours_the_defect": "most", "chemical_potentials_from_elements_at_0_K_eV": {"In": -0.17, "Si": -1.12}, "in_equilibrium_with": ["the phases into which the crystal would decompose, in its place", "solid TiPtSi from the Materials Project", "solid PtIn₂ from the Materials Project", "solid Ti₅Si₃ from the Materials Project", "solid Ti₂Pt₂In (structure by analogy)"]}}, "structure": {"cell": {"a": 10.441, "b": 4.257, "c": 10.469, "beta": 109.44}, "sites": [["Ti", "1a", 0, 0, 0], ["Ti", "1a", 0.2426, 0, 0.7536], ["Ti", "1a", 0.4903, 0, 0.4848], ["Ti", "1a", 0.751, 0, 0.2467], ["Ti", "1b", 0.1201, 0.5, 0.3632], ["Ti", "1b", 0.3687, 0.5, 0.1199], ["Ti", "1b", 0.627, 0.5, 0.8765], ["Ti", "1b", 0.8658, 0.5, 0.6202], ["Pt", "1a", 0.239, 0, 0.9987], ["Pt", "1a", 0.4962, 0, 0.7466], ["Pt", "1a", 0.7326, 0, 0.4838], ["Pt", "1a", 0.9999, 0, 0.2391], ["Pt", "1b", 0.1178, 0.5, 0.6361], ["Pt", "1b", 0.3673, 0.5, 0.357], ["Pt", "1b", 0.635, 0.5, 0.1321], ["Pt", "1b", 0.882, 0.5, 0.8826], ["Sn", "1a", 0.4977, 0, -0.0001], ["Sn", "1a", 0.7478, 0, 0.7452], ["Sn", "1a", 0.9951, 0, 0.4955], ["Sn", "1b", 0.3669, 0.5, 0.6165], ["Si", "1a", 0.2455, 0, 0.243], ["Si", "1b", 0.1203, 0.5, 0.8757], ["Si", "1b", 0.619, 0.5, 0.3671], ["Si", "1b", 0.875, 0.5, 0.1223]], "relaxed_in": "r²SCAN", "starting_structure": "a calculated one from the Open Quantum Materials Database"}, "ground_state": {"method": "r²SCAN", "program": "our DFT code", "energy_above_hull_meV_per_atom": 27, "magnetic_order": "none"}, "notes_on_the_results": {"notes": ["Charges from +1 to −1 were calculated, in a supercell of 72 atoms whose images lie 10.4 Å apart. There, at one mean-value k-point, away from Γ, VASP relaxed ten defect structures with PBEsol, and then, with r²SCAN, the best at each charge that the defect held. A relaxation stops, often at its first step in the second functional, once it is predicted to gain under 4 meV more in the first or 8 meV in the second, and that gain is counted. One that runs out of steps may have up to 50 meV left. The size correction (after Kumagai and Oba) uses a static permittivity of 23. Of three sites it is on the one that is lowest at a charge of −1, by 0.04 and 0.10 eV in PBEsol. Its other charges were started only there, and on another site its levels may differ. Of the four sites that Si has, only three were calculated.", "Aligned by the mean electrostatic potential, HSE06's valence-band top lies 0.21 eV below r²SCAN's, and its conduction-band bottom 0.22 eV above r²SCAN's, whose gap is 1.00 eV with the supercell's settings. These values leave out spin–orbit coupling, which narrows the ground state's gap by 0.12 eV. Unless it is said below, a deep level stays put while those edges move, so its depth changes by that edge's shift.", "The level (0/−1) is shallow: no deeper state of its hole was found by a search that began in PBEsol, and a hydrogen-like model with a calculated band mass of 0.98 free-electron masses binds it by roughly 0.025 eV.", "At a charge of −1, it has 4 Pt at 2.69 to 2.73 Å and 6 Ti at 3.01 to 3.05 Å, where Si had 4 Pt at 2.52 to 2.59 Å and 6 Ti at 2.99 to 3.03 Å.", "These energies put the crystal 27 meV per atom above its competing phases of other formulas, which is within the functional's error, so it is taken as level with them, which narrows the chemical potentials' range or fixes them.", "With the Fermi level at the valence-band top, the formation energy is 0.67 eV at a charge of +1. By these runs that charge is never stable, and in a larger cell the defect may not keep it.", "With the Fermi level less than 0.98 eV below the conduction-band bottom its energy is below zero, so it would form until it had pushed the Fermi level back.", "The remaining notes are on the crystal's structure and ground state.", "The ground state's band edges weren't searched for again with spin–orbit coupling, so its gap with that may be too wide."]}, "run_times": {"this_property": ["Our DFT code, r²SCAN single point (24 atoms, 24 k-points): 27 s on 4 vCPUs (AMD EPYC).", "Our DFT code, HSE06 single point with band energies (24 atoms, 48 k-points, bands at 1 k-point): 5.6 min on 32 vCPUs (Intel Xeon).", "Our DFT code, r²SCAN single point with band energies (24 atoms, 48 k-points, bands at 4 k-points): 14 s on 16 vCPUs (AMD EPYC).", "Our DFT code, r²SCAN DFPT Γ-point phonons, permittivity and Born charges with their ground state (24 atoms, 60 k-points, further k-points of its own for the field's response): 6.5 min on 16 vCPUs (AMD EPYC).", "pydefect, finite-size charge corrections, 10 runs: 2 to 3 s each on 4 vCPUs (AMD EPYC), summing to 21 s.", "Its runs, timed or not, include those on the perfect crystal, and any on an element, but not those behind its hull of competing phases."]}}